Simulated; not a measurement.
{"formula": "LaYNb", "space_group": "P4/nmm", "property": "Bader charges", "method": {"name": "r²SCAN, with Bader's analysis of the density", "program": "our DFT code", "known_error": "In our tests on over 100 crystals, our DFT code's and VASP's mean charges of an element differed by 0.01 e in the median, and by about 0.3 e at most, in perchlorates, where our DFT code's match a calculation with all the electrons."}, "notes": ["A Bader charge is not an oxidation state: in a salt it's usually smaller, and in an alloy it also counts how the atoms share the space.", "Our own script averages the atoms' charges, and gives any maximum of the density on a bond between two like atoms of a non-metal or metalloid to those atoms.", "The remaining notes are on the crystal's structure and ground state.", "r²SCAN can give a metal moments that are too large, or that the real one lacks, and can choose the wrong order."], "caution": "Some of these results are doubtful; see the notes after them.", "values": {"mean_charges_e": null}, "structure": {"origin_choice": 2, "cell": {"a": 3.586, "c": 13.561}, "sites": [["La", "2c", 0.25, 0.25, 0.1014], ["Y", "2c", 0.25, 0.25, 0.6947], ["Nb", "2c", 0.25, 0.25, 0.4575]], "relaxed_in": "r²SCAN", "starting_structure": "a calculated one from the Alexandria database"}, "ground_state": {"method": "r²SCAN", "program": "our DFT code", "energy_above_hull_meV_per_atom": 121, "magnetic_order": "ferromagnetic", "kind_of_order_is_decided_in_this_method": false}, "notes_on_the_results": {"notes": ["A run for this analysis departs from the ground state's: a moment differs by 0.40 μB. So one of the two isn't converged, or they are in different states. For that reason its figures, which follow, don't count as the crystal's values.", "Bader charges, in e, as each element's mean: La −0.10, Y +0.96 and Nb −0.86.", "The atoms' regions have mean volumes, in Å³, of: La 37.2, Y 22.6 and Nb 27.3.", "The remaining notes are on the crystal's structure and ground state.", "The magnetic order is undecided, since the lowest states are too close to rank with confidence."]}, "run_times": {"this_property": ["Our DFT code, r²SCAN single point with Bader charges, 2 runs (6 atoms, 512 k-points, spin-polarised): 40 to 68 s each on 4 vCPUs (AMD EPYC)."]}}